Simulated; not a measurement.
{"formula": "SrGeO3", "space_group": "R-3", "property": "band gap", "method": {"name": "HSE06, without phonons or spin–orbit coupling, but for the values that name the coupling", "program": "dft", "known_error": "In our tests on crystals other than halides to which it gave 4 to 6 eV, HSE06 missed 14 measured band gaps by 0.4 eV on average, nearly always too narrow, and 28 edges of absorption by as much, either way."}, "notes": ["HSE06's band edges were sought on its k-mesh, at points where the ground state's bands lie at or near their edges, and where its own levels pointed to a narrower gap. So a place that symmetry doesn't fix is usually taken from those bands, and is only rough.", "Coordinates of k are in the reciprocal axes of the conventional cell."], "caution": "The crystal's structure or ground state is in some doubt; see the notes after the results.", "structure": {"cell": {"a": 5.238, "c": 16.113}, "sites": [["Sr", "6c", 0, 0, 0.1305], ["Ge", "6c", 0, 0, 0.3384], ["O", "18f", 0.0065, 0.4141, 0.9316]], "relaxed_in": "r²SCAN", "starting_structure": "a calculated one from the Open Quantum Materials Database"}, "values": {"band_gap_eV": 5.29, "gap_type": "indirect", "valence_top_at": "near k = (0.25, −0.17, 0.95)", "conduction_bottom_at": "Γ", "least_direct_gap_eV": 5.66, "least_direct_gap_at": "near k = (0.04, 0.01, 0)", "band_gap_with_spin_orbit_eV": 5.29}, "measured": ["Measured on SrGeO3 (cubic perovskite, Pm-3m): band gap 2.7 eV.", "Measured on SrGeO3 (cubic perovskite, Pm-3m): smallest direct gap 3.5 eV."], "ground_state": {"method": "r²SCAN", "program": "dft", "energy_above_hull_meV_per_atom": 167, "band_gap_eV": 4.26, "magnetic_order": "none"}, "notes_on_the_results": {"notes": ["Spin–orbit coupling doesn't change the gap in r²SCAN on this structure, and so is taken not to change HSE06's.", "The remaining notes are on the crystal's structure and ground state.", "The crystal lies 167 meV per atom above another structure of this formula, a measured one (COD 1530475) in space group P-1."]}, "run_times": {"this_property": ["HSE06 single point with band energies (10 atoms, 50 k-points, bands at 4 k-points): 8 s on 16 vCPUs (AMD EPYC).", "r²SCAN+SOC single point with band energies (10 atoms, 81 k-points, with a search for the band edges over many further k-points): 8 s on 16 vCPUs (Intel Xeon).", "Together these used 4.3 vCPU-minutes.", "Of these, the runs added for a study of the band edges with spin–orbit coupling (methods run: r²SCAN+SOC) used 2.1 vCPU-minutes.", "A calculation may also rest on runs that weren't added for it."]}}